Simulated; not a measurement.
{"film": "amorphous InGaZnO₄ of low density (5.24 g/cm³)", "defect": "none", "method": "Plane-wave PAW DFT in VASP 6.6.1, with the potentials In_d, Ga_d_GW, Zn, O and H, at 450 eV, in a periodic amorphous cell of about 72 metal atoms, made self-consistent at the one k-point (¼, ¼, ¼). Each run begins with a rough one in PBEsol, which in a charged cell gives a BRMIX warning, as it starts from neutral atoms. Every run is a single point at a structure that r²SCAN relaxed in our DFT code, in a cell that a learned potential had quenched. r²SCAN and LAK are meta-GGAs, and HSE06 is a screened hybrid. A shift is a core electron's binding energy, as XPS sees it, less its element's mean in the perfect cell. An initial-state shift has no hole, and is that of the depth of r²SCAN's 1s level, for the metals too. A shift with the hole comes from the cost in total energy of taking an electron from one atom's O 1s, In 3d, Ga 2p or Zn 2p shell and out of the cell, while the valence electrons relax, without spin, and the atoms and the other core electrons are held. That cost less the 1s level's depth is set against its mean over eight O, or two atoms of that metal, drawn at random from the perfect cell, and the difference is added to the initial-state shift. So a cell's drawn atoms of one element have the same mean shift in every method, and the methods' agreement on the metals is partly by construction. The crystals were relaxed in r²SCAN in VASP, and then run likewise. In, Ga and Zn count as bonded to O within 2.65, 2.35 and 2.5 Å, and to H within 2.45, 2.2 and 2.25, and H to O within 1.3.", "film's_making": "The film is modelled by 8 cubic, periodic and stoichiometric cells of 168 atoms, with no surface and no hydrogen of their own. A learned potential cooled each from a melt, at 10 K/ps from 1,900 to 700 K, in a swollen box that it then released, which left it less dense, with wider voids. r²SCAN relaxed the cells to zero pressure, though a cube keeps a shear stress of about 1 GPa, and aged them: it put a vacancy (neutral, and +2) or a proton at each O, or a hydride beside each metal atom, relaxed, undid that and relaxed again, and kept any form that was over 0.04 eV lower with no O–O or metal–metal bond. A wider search can still find lower ones. A sputtered or ALD film isn't made so, and its structure may differ.", "known_errors": "An initial-state shift can have the wrong sign beside a defect: in our first 450 or so defects, r²SCAN's hole added 0.4 to 1.0 eV at a hydroxyl, and took 0.3 to 1.0 eV from a metal with trapped electrons, 0.2 ± 0.1 from a hydride's metal and 0.1 ± 0.2 from an O beside a vacancy. Beside a charged defect that was alone, with no free carriers, the shifts would be roughly 0.2 eV higher for each positive charge and lower for each negative one, which can be 100% of them, and that isn't added. The few drawn atoms leave the zero of the shifts with a hole unsure by about 0.04 eV, or 8% of a shift of 0.5 eV. In five defects' cells, a cutoff of 600 eV or four k-points moved r²SCAN's shifts by at most 0.01 eV, or 2% of their mean size. Between gases, such shifts were within about 5% of those of PySCF with all electrons, though each metal had only two or three gases. No larger cell was tried, and no second code has repeated a film.", "lab_check": "Against hydroxyls' measured O 1s shifts in eight crystalline hydroxides and oxyhydroxides, r²SCAN's were 14% (0.16 eV) off on average, mostly too small, which passes our bar of 25%. LAK's and HSE06's were 12% off. In amorphous InGaZnO₄, ZnGa₂O₄ and ZnAl₂O₄, seven separations of O 1s from a metal's line, less the same in that metal's own oxide, were 92% (0.23 eV) off in r²SCAN, which misses that bar, though the sources themselves scatter by 0.1 to 0.3 eV. The shifts of metal–metal bonds in GaSe and InSe had the right sign and were 33% too small, but are too few for a test. No shift at a vacancy or a hydride was checked.", "series": "XPS shifts: perfect cells of amorphous InGaZnO₄ of low density (5.24 g/cm³)", "cell": {"name": "cell 4", "atoms": "In24 Ga24 Zn24 O96", "side_Å": 13.5, "film's_density_g/cm³": 5.24}, "atoms": [{"line": "In 3d of atom 9", "neighbours": "O at 2.06, 2.11, 2.12, 2.18 and 2.23 Å; nearest metal Zn at 3.02 Å", "initial-state_shift_in_r²SCAN_eV": -0.27, "shift_with_the_hole_eV": {"r²SCAN": -0.25, "LAK": -0.26, "HSE06": -0.25}}, {"line": "In 3d of atom 16", "neighbours": "O at 2.04, 2.08, 2.09, 2.31, 2.41 and 2.44 Å; nearest metal Zn at 2.83 Å", "initial-state_shift_in_r²SCAN_eV": -0.25, "shift_with_the_hole_eV": {"r²SCAN": -0.26, "LAK": -0.26, "HSE06": -0.27}}, {"line": "Ga 2p of atom 25", "neighbours": "O at 1.81, 1.83, 1.84 and 1.90 Å; nearest metal Zn at 2.74 Å", "initial-state_shift_in_r²SCAN_eV": -0.31, "shift_with_the_hole_eV": {"r²SCAN": -0.35, "LAK": -0.34, "HSE06": -0.35}}, {"line": "Ga 2p of atom 43", "neighbours": "O at 1.81, 1.83, 1.84 and 1.87 Å; nearest metal Zn at 2.71 Å", "initial-state_shift_in_r²SCAN_eV": -0.05, "shift_with_the_hole_eV": {"r²SCAN": -0.01, "LAK": -0.01, "HSE06": 0.0}}, {"line": "Zn 2p of atom 58", "neighbours": "O at 1.85, 1.90, 2.06 and 2.10 Å; nearest metal Zn at 2.93 Å", "initial-state_shift_in_r²SCAN_eV": -0.08, "shift_with_the_hole_eV": {"r²SCAN": -0.03, "LAK": -0.05, "HSE06": -0.02}}, {"line": "Zn 2p of atom 65", "neighbours": "O at 1.91, 1.96, 2.01 and 2.08 Å; nearest metal Zn at 3.11 Å", "initial-state_shift_in_r²SCAN_eV": -0.42, "shift_with_the_hole_eV": {"r²SCAN": -0.48, "LAK": -0.46, "HSE06": -0.49}}, {"line": "O 1s of atom 79", "neighbours_(and_how_many_O_each_metal_has)": "Ga at 1.81 Å (4 O), Zn at 1.89 Å (3 O), In at 2.08 Å (5 O)", "initial-state_shift_in_r²SCAN_eV": 0.47, "shift_with_the_hole_eV": {"r²SCAN": 0.63, "LAK": 0.64, "HSE06": 0.65}}, {"line": "O 1s of atom 87", "neighbours_(and_how_many_O_each_metal_has)": "Ga at 1.87 Å (5 O), Zn at 1.96 Å (4 O), In at 2.10 Å (5 O)", "initial-state_shift_in_r²SCAN_eV": -0.46, "shift_with_the_hole_eV": {"r²SCAN": -0.47, "LAK": -0.47, "HSE06": -0.49}}, {"line": "O 1s of atom 90", "neighbours_(and_how_many_O_each_metal_has)": "Ga at 1.83 Å (4 O), In at 2.09 Å (5 O), In at 2.19 Å (5 O)", "initial-state_shift_in_r²SCAN_eV": 0.01, "shift_with_the_hole_eV": {"r²SCAN": -0.07, "LAK": -0.06, "HSE06": -0.04}}, {"line": "O 1s of atom 102", "neighbours_(and_how_many_O_each_metal_has)": "Ga at 1.83 Å (4 O), Ga at 1.89 Å (4 O), Zn at 1.94 Å (4 O)", "initial-state_shift_in_r²SCAN_eV": -0.17, "shift_with_the_hole_eV": {"r²SCAN": 0.08, "LAK": 0.09, "HSE06": 0.07}}, {"line": "O 1s of atom 104", "neighbours_(and_how_many_O_each_metal_has)": "Zn at 1.94 Å (4 O), Zn at 2.05 Å (4 O), In at 2.11 Å (4 O), In at 2.41 Å (6 O)", "initial-state_shift_in_r²SCAN_eV": 0.37, "shift_with_the_hole_eV": {"r²SCAN": 0.11, "LAK": 0.11, "HSE06": 0.12}}, {"line": "O 1s of atom 112", "neighbours_(and_how_many_O_each_metal_has)": "Zn at 2.04 Å (4 O), In at 2.08 Å (5 O), In at 2.14 Å (5 O), In at 2.16 Å (6 O)", "initial-state_shift_in_r²SCAN_eV": -0.18, "shift_with_the_hole_eV": {"r²SCAN": -0.33, "LAK": -0.34, "HSE06": -0.33}}, {"line": "O 1s of atom 125", "neighbours_(and_how_many_O_each_metal_has)": "Ga at 1.87 Å (4 O), Zn at 1.90 Å (4 O), Zn at 1.91 Å (4 O)", "initial-state_shift_in_r²SCAN_eV": -0.01, "shift_with_the_hole_eV": {"r²SCAN": 0.1, "LAK": 0.08, "HSE06": 0.08}}, {"line": "O 1s of atom 147", "neighbours_(and_how_many_O_each_metal_has)": "Ga at 1.82 Å (4 O), In at 2.15 Å (6 O), In at 2.18 Å (5 O)", "initial-state_shift_in_r²SCAN_eV": -0.49, "shift_with_the_hole_eV": {"r²SCAN": -0.51, "LAK": -0.5, "HSE06": -0.52}}], "initial-state_shifts_of_all_its_atoms_in_r²SCAN_eV": {"In": {"atoms": 24, "standard_deviation": 0.35, "least": -0.57, "most": 0.86, "mean_by_neighbours,_where_three_or_more_have_them": {"the 18 with 5 O": -0.03, "the 4 with 6 O": -0.18}}, "Ga": {"atoms": 24, "standard_deviation": 0.22, "least": -0.34, "most": 0.44, "mean_by_neighbours,_where_three_or_more_have_them": {"the 22 with 4 O": 0.01}}, "Zn": {"atoms": 24, "standard_deviation": 0.32, "least": -0.42, "most": 0.79, "mean_by_neighbours,_where_three_or_more_have_them": {"the 21 with 4 O": -0.07}}, "O": {"atoms": 96, "standard_deviation": 0.37, "least": -0.77, "most": 0.77, "mean_by_neighbours,_where_three_or_more_have_them": {"the 15 with Ga2Zn": 0.04, "the 3 with GaZn2": -0.1, "the 3 with GaZn3": 0.2, "the 16 with In2Ga": -0.14, "the 5 with In2GaZn": 0.16, "the 5 with In2Zn": -0.09, "the 7 with In2Zn2": 0.15, "the 3 with In3Zn": 0.03, "the 8 with InGa2": 0.18, "the 14 with InGaZn": -0.02, "the 3 with InGaZn2": 0.1, "the 5 with InZn2": -0.5}}}, "mean_binding_energy_of_O_1s_less_a_metal_line's,_less_the_same_in_its_crystalline_oxide_eV": {"In 3d, against In₂O₃": {"r²SCAN": 0.15, "LAK": 0.17, "HSE06": 0.13}, "Ga 2p, against β-Ga₂O₃": {"r²SCAN": -0.21, "LAK": -0.17, "HSE06": -0.21}, "Zn 2p, against ZnO": {"r²SCAN": -0.3, "LAK": -0.24, "HSE06": -0.26}}, "mean_seconds_for_one_hole_on_16_vCPUs,_with_the_last_two_starting_from_r²SCAN's_orbitals": {"the start in PBEsol": 289, "r²SCAN": 492, "LAK": 512, "HSE06": 2454}, "run_times": ["r²SCAN ground state, with core levels and field gradients, in VASP (168 atoms): 655 s on 16 vCPUs (AMD EPYC).", "single points with a core hole in r²SCAN, then LAK, then HSE06, in VASP, 14 runs (168 atoms): 2,769 to 5,045 s each on 16 vCPUs (AMD EPYC, Intel Xeon).", "LAK ground state, with core levels and field gradients, in VASP (168 atoms): 850 s on 16 vCPUs (AMD EPYC).", "HSE06 ground state, with core levels and field gradients, in VASP (168 atoms): 3,078 s on 16 vCPUs (AMD EPYC)."]}